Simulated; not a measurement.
{"formula": "C8H18Cl3FeN2O6", "space_group": "C2", "property": "magnetic ground state among collinear orders", "method": {"name": "r²SCAN+U+rVV10 (U = 2.5 eV on Fe)", "program": "dft", "known_error": "On oxides and halides with a U in our tests, it told rightly whether a magnet has a net moment or is an antiferromagnet in 158 of 184, missed measured ordered moments by 0.3 μB on average, and gave an order to 10 of 11 that really have none. Its competing phases and elements may have used any of our builds. Put on one zero, their energies agreed within 0.13 meV per atom in nine of ten, but about one magnetic run in fifty ended in another state."}, "notes": ["The moments are spins alone, and a site's is that within a sphere whose radius is about 0.4 of its atom's shortest bond.", "A label such as O1 counts that element's sites, in the structure's order.", "In our tests on oxides, the gap in r²SCAN with a U missed measured ones by 0.5 eV on average, and was about as often too wide as too narrow."], "caution": "Some of these results are doubtful; see the notes after them.", "structure": {"cell": {"a": 9.712, "b": 9.424, "c": 8.297, "beta": 108.91}, "sites": [["N", "4c", 0.1266, -0.0004, 0.6012], ["H", "4c", 0.0219, -0.0111, 0.7868], ["H", "4c", 0.0752, 0.1617, 0.7445], ["H", "4c", 0.0789, 0.5454, 0.7281], ["H", "4c", 0.1076, 0.7859, 0.6617], ["H", "4c", 0.1442, 0.816, 0.4671], ["H", "4c", 0.137, 0.1965, 0.4885], ["H", "4c", 0.2106, 0.0502, 0.4051], ["H", "4c", 0.2113, 0.6391, 0.8537], ["H", "4c", 0.2312, 0.9959, 0.6892], ["Fe", "2a", 0, 0.6261, 0], ["C", "4c", 0.0269, 0.0623, 0.6874], ["C", "4c", 0.0725, 0.3325, 0.0758], ["C", "4c", 0.0816, 0.8507, 0.5477], ["C", "4c", 0.1218, 0.086, 0.4482], ["O", "4c", 0.1116, 0.6044, 0.8329], ["O", "4c", 0.1183, 0.4563, 0.1322], ["O", "4c", 0.1313, 0.2192, 0.1314], ["Cl", "2b", 0, 0.4479, 0.5], ["Cl", "4c", 0.1705, 0.7857, 0.1583]], "relaxed_in": "r²SCAN+U+rVV10 (U = 2.5 eV on Fe)", "starting_structure": "a measured one from the Crystallography Open Database"}, "values": {"magnetic_order": "ferromagnetic", "kind_of_order_is_decided_in_this_method": false, "net_moment_μB_per_formula_unit": 5.0, "magnetisation_T": 0.16, "site_moments_μB": {"Fe": 4.0, "O1": 0.03, "O2": 0.06, "Cl2": 0.12}, "list_of_orders": [{"order": "spins opposed in all of the Fe–Fe pairs at 6.77 Å and none at 8.30 Å", "energy_meV_per_magnetic_atom": -0.5}, {"order": "spins opposed in all of the Fe–Fe pairs at 6.77 Å and all at 8.30 Å", "energy_meV_per_magnetic_atom": -0.5}, {"order": "spins opposed in half of the Fe–Fe pairs at 6.77 Å and none at 8.30 Å", "energy_meV_per_magnetic_atom": -0.3}, {"order": "spins opposed in half of the Fe–Fe pairs at 6.77 Å and all at 8.30 Å", "energy_meV_per_magnetic_atom": -0.3}, {"order": "parallel spins", "energy_meV_per_magnetic_atom": 0}]}, "ground_state": {"method": "r²SCAN+U+rVV10", "program": "dft", "energy_above_hull_meV_per_atom": 156}, "notes_on_the_results": {"notes": ["By their coarse meshes of k-points, the list's energies can be several meV off.", "The lowest orders that were compared lie within 1 meV per magnetic atom of each other, so in this method the crystal would order only below about 10 K, if at all, unless other pairs of spins couple more strongly.", "Its volume ends 5% smaller than in the measured structure from which it began. The calculation leaves out thermal and zero-point expansion.", "The magnetic order is undecided, since the lowest states are too close to rank with confidence. One of them has opposed spins and no net moment, and the values are for another.", "No state is clearly lower than this one, of those found from seven collinear starts. The list's distances and energies, per Fe, are from rougher runs with fewer k-points, on the structure relaxed from parallel spins. With the full k-points, and relaxed only where that promised a gain, the best other state lies 0.5 meV per Fe lower. That is so slight that parallel spins are shown by convention. The list leaves out further states, from −0.1 up."]}}